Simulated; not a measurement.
{"step": "Ir(hfac)(CO)2* + O* → Ir(CF3C(O)CC(CF3)O)(CO)2* + OH*", "covered_by": "O*, 10 in the cell, or 5.5 a nm²", "abbreviations": {"hfac": "hexafluoroacetylacetonate, C5HO2F6"}, "face": "Ir(211)", "about": "Part of a network of reactions for the thermal atomic layer deposition of Ir on itself. The slab was cut from the crystal at rev-vdW-DF2's lattice (a = 3.859 Å), and is 8.5 Å thick, with its lowest 50% of atoms held. It has (111) terraces three atoms wide, between (100) steps. In rev-vdW-DF2's tests of this slab with Cl, CO and an adatom, a finer k-mesh than the energies' moved an energy of adsorption by up to 0.008 eV (0.4%), a wider cell (where the site was the same) by 0.009 eV (0.5%), and more held layers by 0.02 eV (1.2%), where the percentages are of those energies' mean size.", "method": "Plane-wave PAW DFT in our DFT code. rev-vdW-DF2 made the structures and vibrations, from starts that learned potentials proposed, and r²SCAN+rVV10, optB88-vdW and RPBE are single points on those structures. optB88-vdW is close kin to rev-vdW-DF2, so their agreement shows little. RPBE has no dispersion, so it binds large fragments too weakly, to the slab and to each other. A star marks what is adsorbed. Energies are electronic, with no zero-point energy unless they say so. PET-MAD ran with D3 dispersion. The slab is Ir120, with its lowest 60 atoms held, in a cell of 1.82 nm² by 27.5 Å, with a dipole correction. Its k-mesh is 2×2 shifted for structures and 2×2 shifted for energies, which are extrapolated from a Gaussian smearing of 0.2 eV. Each energy had a search for lower electronic states. rev-vdW-DF2's also tested for a magnet, and the other methods have spin only where it found one. In a bond or a structure the slab's atoms are marked (s) and the layer's (l), and z is from the slab's highest atom under the layer alone. Atoms count as bonded within 1.22 times the sum of their covalent radii plus 0.1 Å, and hollows of different stacking aren't told apart. Wavenumbers are with the slab held still, so by the reduced mass the stretch of a bond to one of its atoms is too low, by up to about half where that atom is much the lighter. The layer is held still too, so the stretch of a heavy atom's bond to one of its light atoms can be several times too low. The layer's copies are spectators, and whatever the equation names is added to them. Every structure has that same count, which stay whole on the slab but are arranged anew, and its energy is taken against the layer alone, as its own search arranged it, which needn't be the lowest way. What is added can squeeze the spectators into the rest of a small cell, which can cost more than on a wide face at this coverage. Only a metal atom that is added, bare or in a complex, may bond to spectators, and not if one of its ligands is their like. Any other bond to one counts as another species, and so as another step. Whether such a layer would form, or last at a process's temperature, isn't tested here. Each reactant and product is at its lowest found, in a cell of its own with the whole layer. But Ir(hfac)(CO)2* was sought by landing the free molecule, so a lower form may lie behind a barrier. A path may pass through such a form, and the values still count from the given one.", "the_layer_alone_in_rev-vdW-DF2": {"copies_by_their_bonds": {"O to 2 Ir": 9, "O to 3 Ir": 1}}, "search": "The learned potential PET-MAD began 18 scans and 40 guesses with the bonds half made, tried tops in 96 further arrangements of the spectators, and refined the lowest. DFT tried 3 of its lowest paths, and a lower one may exist. Moves between sites, of the spectators too, are taken to be faster than the step.", "known_errors": ["Against 15 barriers of small molecules on Ru, Rh, Ir and NiAl, derived from measurements (three are those of functionals that match molecular beams, one of them RPBE), the mean absolute error was 0.41 eV (46% of the mean size) in rev-vdW-DF2, 0.50 (55%) in r²SCAN+rVV10, 0.35 (39%) in optB88-vdW and 0.16 (18%) in RPBE. On average rev-vdW-DF2 put the 7 from the gas 0.56 eV (77%) too low, the 5 splittings on the surface 0.29 eV (31%) too low and the 3 recombinations 0.28 eV (22%) too high. In rev-vdW-DF2, 29 differences between them of over 0.2 eV (0.87 on average) were 58% off, and 86% had the right sign. So rev-vdW-DF2 missed our pass mark (0.2 eV and 25%, with differences under 50% off and 85% right in sign). RPBE met it. Trends between faces are barely tested. No measured case had a halogen, a precursor or a large ligand, or was on Mo or a silicide.", "In all 26 whole reactions that were checked against tabulated enthalpies (of metal halides, carbonyls and RuO₄), all four methods put the way from the gaseous precursor to the film too far uphill, by a mean 1.6 to 1.9 eV a molecule (47% to 57% of the mean size). Their spread doesn't show this error, and how it's shared among the steps is unknown.", "That check is of clean faces. Among spectators only two values were checked, water's binding among O on Ru and CO's barrier to burning among O on Rh (with 0.44 of a layer, against the measured 0.5), and the mean absolute error was 0.18 eV (20% of the mean size) in rev-vdW-DF2, 0.33 (37%) in r²SCAN+rVV10, 0.18 (21%) in optB88-vdW and 0.27 (30%) in RPBE. These are too few for a pass.", "A lower arrangement may exist. A fragment that is no step's reactant has seldom had such a start.", "Of 161 random states and tops on covered faces, a search twice as long from another seed found one lower by over 0.1 eV for 29 (18%), by 1.12 eV at most, and only a higher one for 25. It found one for 1 of the 2 that had none.", "In 14 random cases with no spin in the narrower cells, VASP's r²SCAN+rVV10 gave the saddles' heights over their two ends within 0.008 eV of this program's on average (1.0% of their mean size), and 0.04 eV at worst."], "outcome": "The top is a saddle that was converged on DFT's forces, with a negative curvature along its mode. DFT relaxations from its two sides gave the structures before and after it. Those could stop at 0.05 eV/Å, so either may be a shelf and no true minimum.", "top_above_the_reactants_eV": {"covered": {"rev-vdW-DF2": 0.92, "r²SCAN+rVV10": 1.14, "optB88-vdW": 0.87, "RPBE": 0.75, "range": "0.39 eV, 42% of their mean size (0.27 eV without RPBE)"}, "clean": {"rev-vdW-DF2": 2.21, "r²SCAN+rVV10": 2.29, "optB88-vdW": 2.23, "RPBE": 2.06}}, "rise_of_the_top_from_the_clean_face_eV": {"rev-vdW-DF2": 2.23, "r²SCAN+rVV10": 2.36, "optB88-vdW": 2.17, "RPBE": 2.8, "range": "0.63 eV, 26% of their mean size (0.19 eV without RPBE)", "signs": "agree"}, "rates": {"about": "By transition-state theory, at kT/h over the highest in free energy of the top and the two sides, with no tunnelling, diffusion or count of equivalent paths. Where two fragments meet, a constant is per site, and is to be multiplied by both coverages. The adsorbate's atoms vibrate harmonically on a rigid slab, with imaginary modes and those under 50 cm⁻¹ raised to that, which understates the entropy of what is loosely bound. They leave out the layer's own vibrations and the entropy of its arrangements. The products apart have no energy here, so no rise to them is counted.", "°C": [200, 300, 400], "forward": {"rev-vdW-DF2_zero_point_change_to_the_top_eV": -0.16, "rev-vdW-DF2_prefactor_over_the_top_at_300_°C_per_s": "9.0e+12", "log10_rate_constant_per_s": {"rev-vdW-DF2": [4.8, 6.3, 7.3], "r²SCAN+rVV10": [2.4, 4.3, 5.7], "optB88-vdW": [5.3, 6.7, 7.7], "RPBE": [6.6, 7.7, 8.6], "range": [4.2, 3.4, 2.9], "range_without_RPBE": [2.9, 2.4, 2.0]}}}, "in_rev-vdW-DF2": {"apart": {"Ir(hfac)(CO)2*": "Ir to 5 Ir; C to 1 Ir (×3); O to 1 Ir", "O*": "O to 2 Ir"}, "along_the_path": {"before": {"eV_against_the_top_on_the_structures_mesh": -0.68, "parting_C8–H9_Å": 1.1, "forming_H9–O20_Å": 2.39, "bonded": "Ir to 5 Ir; C to 1 Ir (×2); O to 1 Ir; O to 3 Ir"}, "top": {"eV_against_the_top_on_the_structures_mesh": 0.0, "parting_C8–H9_Å": 1.33, "forming_H9–O20_Å": 1.3, "bonded": "Ir to 5 Ir; C to 1 Ir (×2); O to 1 Ir; O to 2 Ir"}, "after": {"eV_against_the_top_on_the_structures_mesh": -0.5, "parting_C8–H9_Å": 2.25, "forming_H9–O20_Å": 0.99, "bonded": "Ir to 5 Ir; C to 1 Ir (×2); O to 1 Ir; O to 2 Ir"}}, "at_the_top": {"bonds_to_the_slab_Å": {"Ir1–Ir(s)": [2.68, 2.74, 2.79, 2.82, 2.85], "C8–Ir(s)": [2.07], "C10–Ir(s)": [2.15], "O11–Ir(s)": [2.05], "O20–Ir(s)": [2.03, 2.1]}, "own_bonds_Å": {"Ir1–C2": 1.92, "C2–O3": 1.15, "Ir1–C4": 1.9, "C4–O5": 1.15, "Ir1–O6": 2.2, "O6–C7": 1.26, "C7–C8": 1.44, "C8–H9": 1.33, "C8–C10": 1.52, "C10–O11": 1.32, "C10–C12": 1.54, "C12–F13": 1.36, "C12–F14": 1.35, "C12–F15": 1.34, "C7–C16": 1.56, "C16–F17": 1.34, "C16–F18": 1.34, "C16–F19": 1.35}, "bader_charge_e": -0.76, "bader_charges_e": {"Ir1": 0.56, "C2": 1.04, "O3": -1.06, "C4": 1.02, "O5": -1.06, "O6": -1.01, "C7": 0.83, "C8": -0.27, "C10": 0.61, "O11": -0.93, "C12": 1.79, "F13": -0.61, "F14": -0.62, "F15": -0.62, "C16": 1.81, "F17": -0.62, "F18": -0.61, "F19": -0.61, "O20": -0.78}, "work_function_eV": {"the_layer_alone": 6.59, "with_it": 6.46}, "wavenumbers_cm-1": "1243i 28 38 45 55 64 77 81 82 88 93 102 117 130 131 143 162 180 201 228 260 294 297 347 371 394 401 408 419 424 439 445 476 481 492 505 536 543 568 620 637 683 702 723 794 820 985 1069 1105 1110 1128 1159 1187 1195 1244 1265 1337 1455 2017 2050", "to_the_nearest_spectators_Å": ["F15–O(l) 2.70", "O20–O(l) 3.05", "Ir1–O(l) 3.31"], "structure_Å": "Ir1 0.00 0.00 0.88; C2 0.64 1.59 1.74; O3 0.94 2.51 2.35; C4 1.22 -1.19 1.73; O5 1.87 -1.90 2.35; O6 -1.29 -0.23 2.65; C7 -2.02 -1.25 2.81; C8 -2.29 -2.24 1.80; H9 -3.59 -2.26 1.50; C10 -1.88 -3.70 1.94; O11 -0.60 -4.00 1.80; C12 -2.68 -4.65 2.86; F13 -2.47 -4.29 4.15; F14 -4.00 -4.59 2.61; F15 -2.27 -5.92 2.73; C16 -2.74 -1.24 4.19; F17 -3.86 -1.97 4.16; F18 -3.05 0.02 4.53; F19 -1.91 -1.75 5.13; O20 -4.61 -2.40 0.70; Ir(s) -0.28 1.43 -1.56; Ir(s) 0.30 -1.28 -1.57; Ir(s) 2.15 0.52 -0.87; Ir(s) -2.39 0.95 -0.04; Ir(s) -1.81 -1.69 -0.14; Ir(s) -1.39 -4.36 -0.05; Ir(s) -4.41 -0.90 -0.75; Ir(s) -3.88 -3.48 -0.86; O(l) -2.87 -7.50 0.63; O(l) -4.41 0.64 0.62; O(l) -2.27 2.38 1.28"}}, "notes": ["Some of the clean face's values are from a cell of another width."], "doubts": ["Some of these results are doubtful; see the notes after them."], "notes_on_the_results": {"doubts": ["In rev-vdW-DF2 1 of 4 starts of Ir(hfac)(CO)2* on the clean face didn't stay as they were. The lowest of those became Ir(hfac)(CO)* + CO*, 0.40 eV below the given state, which may be short-lived."]}, "run_times": ["a search for a fragment's layers with the learned potential PET-MAD (158 atoms): 4,424 s on 16 vCPUs (AMD EPYC).", "anneals by molecular dynamics, and relaxations with a learned potential, and not DFT (130 atoms): 106 s on one shared H100.", "relaxations with a learned potential, and not DFT (130 atoms): 1 s on one shared H100.", "rev-vdW-DF2 relaxation of a slab in our DFT code, 5 runs (130 atoms): 154 to 519 s each on 16 vCPUs (AMD EPYC, Intel Xeon).", "rev-vdW-DF2 single point on a slab in our DFT code, with a search for lower electronic states, 4 runs (130 to 150 atoms): 92 to 1,803 s each on 16 vCPUs (AMD EPYC, Intel Xeon).", "a search for a fragment's poses with the learned potential PET-MAD (139 atoms): 3,022 s on 16 vCPUs (AMD EPYC).", "a search for a step's saddles with the learned potential PET-MAD, 2 runs (140 to 150 atoms): 3,377 to 3,462 s each on 16 vCPUs (AMD EPYC, Intel Xeon).", "a search for a fragment's poses among spectators with the learned potential PET-MAD (149 atoms): 1,537 s on 16 vCPUs (AMD EPYC).", "rev-vdW-DF2 search for a saddle and its ends in our DFT code, with the learned potential PET-MAD choosing the steps (150 atoms): 4,667 s on 16 vCPUs (Intel Xeon).", "r²SCAN+rVV10 single point on a slab in our DFT code, with a search for lower electronic states, 2 runs (130 to 150 atoms): 265 to 312 s each on 16 vCPUs (AMD EPYC).", "optB88-vdW single point on a slab in our DFT code, with a search for lower electronic states, 2 runs (130 to 150 atoms): 138 to 148 s each on 16 vCPUs (AMD EPYC, Intel Xeon).", "RPBE single point on a slab in our DFT code, with a search for lower electronic states, 2 runs (130 to 150 atoms): 128 to 170 s each on 16 vCPUs (Intel Xeon).", "rev-vdW-DF2 force constants of an adsorbate by finite differences in our DFT code, 4 runs (150 atoms): 1,572 to 3,623 s each on 16 vCPUs (AMD EPYC, Intel Xeon)."]}